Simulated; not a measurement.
{"material": "amorphous Zr₀.₈Hf₀.₂O₂ on Si", "family": "amorphous insulators on silicon, germanium and other cubic channels", "design": {"channel": "Si", "host": "Zr", "guest": "Hf", "share": 0.2, "nitrogen": 0}, "what": "one cell of amorphous Zr₀.₈Hf₀.₂O₂", "formula": "Hf7Zr28O70", "method": "Quenched from the melt with the learned potential PET-MAD, which also gave the vibrations, and relaxed with its cell in r²SCAN (our DFT code). The gap with vibrations is from one snapshot, so its difference from the gap at rest is noisy. A gap is at Γ. It passes over one filled level for every 20 anions, and up to as many empty ones that are spread over fewer than ten atoms. The optical permittivity is from r²SCAN in VASP.", "check_against_measurements": {"summary": "This method failed its check, against internal photoemission from one group on 12 channels and photoemission from seven groups on silicon. Between channels, a change in the insulator's conduction edge over the channel's valence edge was 0.68 eV off (root mean square), where 0.5 was allowed and predicting no change gives 0.70. A change of insulator was 0.69 eV off for electrons, against 0.64, and 0.87 for holes, against 0.92. Without silica, both were about twice as far off as predicting no change. Against internal photoemission, the conduction edges of insulators other than silica lay 0.5 eV too low on silicon, on average, and 0.5 eV too high on germanium. Barriers for holes were 0.7 eV too high on average, and Al₂O₃'s and HfO₂'s on silicon 0.9 to 2.3 eV too high. Nine of the alloy channels weren't compared, SiGe among them. The channel's gap, which the barrier for electrons subtracts, is unchecked, as are the density, the permittivity and the bonds.", "properties": {}}, "caveats": ["By our own rule, a cell is partly crystallised if its cations' strongest Bragg peak is over half a perfect crystal's. Glassy ones have 0.15 to 0.4 of it, and some lie between.", "The hybrid's gaps of these glasses can miss those of real films by about 2 eV either way. Silica's is 9.9 eV against a measured 8.9 (Afanas'ev and Stesmans, 2000)."], "quench_ps": 13.8, "partly_crystallised": false, "density_g_cm3": 5.872, "optical_permittivity_zz": 4.353, "gap_ev": {"r2scan": 4.401, "hse06": 5.493, "dielectric_dependent_pbe0": 6.066, "dielectric_dependent_pbe0_with_vibrations": 5.682}, "cations": {"Hf": {"anions_around": 6.0, "median_bond_angstrom": 2.088}, "Zr": {"anions_around": 6.25, "median_bond_angstrom": 2.119}}, "largest_force_left_ev_angstrom": 0.047, "structure_from_learned_potential": {"lattice_angstrom": [[11.176, 0.0, 0.0], [0.0, 11.176, 0.0], [0.0, 0.0, 11.176]], "sites_fractional": [["O", 0.6067, 0.2891, 0.6903], ["Zr", 0.4534, 0.8566, 0.9987], ["Zr", 0.6961, 0.1109, 0.7175], ["O", 0.6498, 0.6613, 0.6984], ["Hf", 0.1415, 0.2933, 0.0031], ["O", 0.121, 0.5664, 0.1986], ["O", 0.0634, 0.9779, 0.8114], ["Hf", 0.4389, 0.9787, 0.684], ["O", 0.4015, 0.6798, 0.9595], ["O", 0.0318, 0.4386, 0.9768], ["Zr", 0.8393, 0.0409, 0.4253], ["O", 0.8373, 0.3232, 0.1588], ["O", 0.7995, 0.804, 0.1774], ["Zr", 0.0198, 0.1576, 0.2279], ["O", 0.3204, 0.6093, 0.6892], ["O", 0.7221, 0.3825, 0.4493], ["O", 0.7408, 0.145, 0.0265], ["O", 0.8959, 0.0141, 0.2436], ["O", 0.6165, 0.9264, 0.6522], ["Zr", 0.9355, 0.3767, 0.7863], ["O", 0.5836, 0.7993, 0.8801], ["O", 0.8289, 0.4399, 0.6482], ["Zr", 0.7235, 0.2783, 0.3122], ["O", 0.9933, 0.5505, 0.7767], ["O", 0.7856, 0.9863, 0.8204], ["O", 0.8286, 0.5267, 0.2882], ["O", 0.4496, 0.1184, 0.2191], ["Zr", 0.8633, 0.4942, 0.4718], ["O", 0.1058, 0.7758, 0.6131], ["O", 0.2824, 0.3114, 0.8803], ["O", 0.3635, 0.8586, 0.8087], ["Zr", 0.9848, 0.855, 0.1672], ["Zr", 0.4929, 0.5398, 0.0293], ["Zr", 0.7489, 0.8099, 0.8001], ["O", 0.5491, 0.6733, 0.161], ["O", 0.1471, 0.1714, 0.5676], ["O", 0.316, 0.6949, 0.3688], ["O", 0.7905, 0.6537, 0.4863], ["Zr", 0.1783, 0.0253, 0.4672], ["O", 0.322, 0.3224, 0.6008], ["Zr", 0.4625, 0.769, 0.2888], ["O", 0.5391, 0.2499, 0.3839], ["O", 0.0926, 0.3199, 0.1764], ["O", 0.5298, 0.2963, 0.973], ["O", 0.8631, 0.7224, 0.8938], ["O", 0.6868, 0.0868, 0.2996], ["Zr", 0.0116, 0.6416, 0.942], ["Hf", 0.7019, 0.3231, 0.0257], ["O", 0.8331, 0.8131, 0.6449], ["O", 0.1199, 0.9921, 0.2084], ["Zr", 0.4201, 0.3046, 0.2167], ["Zr", 0.9376, 0.0728, 0.8932], ["O", 0.5482, 0.6592, 0.4147], ["O", 0.5847, 0.9194, 0.1023], ["Zr", 0.7443, 0.6346, 0.1702], ["Zr", 0.9743, 0.4581, 0.1839], ["O", 0.786, 0.8715, 0.4307], ["Zr", 0.7421, 0.9962, 0.1279], ["O", 0.2675, 0.9486, 0.6065], ["O", 0.029, 0.7657, 0.3326], ["Zr", 0.1328, 0.5889, 0.6659], ["Zr", 0.4082, 0.1762, 0.9197], ["O", 0.0754, 0.7772, 0.0439], ["O", 0.8475, 0.1988, 0.7787], ["O", 0.1503, 0.7018, 0.8253], ["Zr", 0.9417, 0.7821, 0.5093], ["Zr", 0.6516, 0.7778, 0.5281], ["O", 0.5286, 0.5208, 0.8436], ["O", 0.0618, 0.2412, 0.836], ["Hf", 0.2084, 0.2474, 0.722], ["O", 0.3621, 0.0146, 0.9985], ["O", 0.3296, 0.3522, 0.3642], ["Zr", 0.6593, 0.4659, 0.7233], ["Hf", 0.5108, 0.0625, 0.3793], ["O", 0.9013, 0.5975, 0.088], ["Hf", 0.3998, 0.6094, 0.5195], ["Zr", 0.1403, 0.6212, 0.3584], ["Zr", 0.296, 0.0249, 0.1751], ["O", 0.4616, 0.7644, 0.6017], ["O", 0.2915, 0.2103, 0.0917], ["O", 0.0325, 0.1511, 0.0387], ["O", 0.0337, 0.4336, 0.3798], ["Zr", 0.4684, 0.6851, 0.7789], ["O", 0.5547, 0.8874, 0.3903], ["O", 0.0049, 0.9686, 0.478], ["Zr", 0.4919, 0.3035, 0.5496], ["O", 0.2299, 0.5271, 0.4969], ["O", 0.7328, 0.1167, 0.5441], ["O", 0.6724, 0.5145, 0.0521], ["O", 0.5345, 0.0798, 0.8115], ["Hf", 0.1812, 0.8633, 0.7528], ["O", 0.355, 0.85, 0.1596], ["O", 0.4652, 0.1074, 0.5514], ["O", 0.0985, 0.3919, 0.6489], ["O", 0.8937, 0.954, 0.0267], ["O", 0.8984, 0.2099, 0.3602], ["O", 0.3783, 0.4506, 0.1236], ["O", 0.3191, 0.1117, 0.7652], ["Zr", 0.1778, 0.3351, 0.4605], ["O", 0.6027, 0.3366, 0.1872], ["O", 0.0136, 0.6087, 0.5154], ["O", 0.7687, 0.4033, 0.8688], ["O", 0.5174, 0.4824, 0.5833], ["O", 0.3307, 0.9905, 0.3616], ["O", 0.1581, 0.1745, 0.3488]]}, "structure_after_r2scan": {"lattice_angstrom": [[10.836, -0.055, 0.115], [-0.055, 11.205, 0.144], [0.115, 0.144, 11.471]], "sites_fractional": [["O", 0.6102, 0.2852, 0.6933], ["Zr", 0.4513, 0.8555, 0.9947], ["Zr", 0.7002, 0.1045, 0.717], ["O", 0.6424, 0.657, 0.7025], ["Hf", 0.1504, 0.3042, 0.0024], ["O", 0.1328, 0.5706, 0.2124], ["O", 0.0639, 0.985, 0.8174], ["Hf", 0.4374, 0.9832, 0.6832], ["O", 0.392, 0.6818, 0.9634], ["O", 0.0585, 0.4595, 0.0069], ["Zr", 0.8366, 0.0469, 0.4208], ["O", 0.8469, 0.3196, 0.151], ["O", 0.7933, 0.8029, 0.1853], ["Zr", 0.0207, 0.1602, 0.2221], ["O", 0.3141, 0.6003, 0.6943], ["O", 0.7051, 0.3724, 0.4576], ["O", 0.7605, 0.1453, 0.0172], ["O", 0.8957, 0.0122, 0.2451], ["O", 0.6164, 0.9233, 0.6547], ["Zr", 0.9324, 0.3678, 0.7604], ["O", 0.5824, 0.7913, 0.8803], ["O", 0.8198, 0.4491, 0.6409], ["Zr", 0.7222, 0.2913, 0.306], ["O", 0.0033, 0.5313, 0.7939], ["O", 0.7927, 0.9802, 0.818], ["O", 0.8091, 0.4974, 0.2869], ["O", 0.4511, 0.1183, 0.2167], ["Zr", 0.8524, 0.4963, 0.4674], ["O", 0.0997, 0.7773, 0.6157], ["O", 0.2931, 0.3127, 0.8737], ["O", 0.3599, 0.8583, 0.8064], ["Zr", 0.9861, 0.8505, 0.1673], ["Zr", 0.4909, 0.546, 0.0312], ["Zr", 0.7517, 0.8051, 0.8009], ["O", 0.5451, 0.6679, 0.1667], ["O", 0.1492, 0.1748, 0.5718], ["O", 0.3134, 0.7005, 0.3801], ["O", 0.785, 0.6571, 0.468], ["Zr", 0.1784, 0.0326, 0.472], ["O", 0.3319, 0.3219, 0.5889], ["Zr", 0.4623, 0.7678, 0.2943], ["O", 0.5305, 0.2523, 0.3746], ["O", 0.1053, 0.3193, 0.1785], ["O", 0.5447, 0.2806, 0.9631], ["O", 0.8625, 0.7127, 0.8952], ["O", 0.6851, 0.0938, 0.298], ["Zr", 0.0177, 0.6396, 0.9497], ["Hf", 0.7112, 0.3239, 0.0223], ["O", 0.8279, 0.7942, 0.6433], ["O", 0.1195, 0.995, 0.1986], ["Zr", 0.4125, 0.3018, 0.2125], ["Zr", 0.9369, 0.0795, 0.902], ["O", 0.5465, 0.6578, 0.4182], ["O", 0.589, 0.9228, 0.087], ["Zr", 0.7416, 0.6295, 0.176], ["Zr", 0.9876, 0.4583, 0.1889], ["O", 0.7818, 0.8787, 0.4415], ["Zr", 0.7442, 0.9997, 0.1283], ["O", 0.2657, 0.951, 0.6091], ["O", 0.0261, 0.7656, 0.3343], ["Zr", 0.1241, 0.5922, 0.6688], ["Zr", 0.4115, 0.1734, 0.9154], ["O", 0.0811, 0.7771, 0.0454], ["O", 0.8517, 0.195, 0.7738], ["O", 0.1432, 0.7058, 0.8224], ["Zr", 0.9402, 0.7852, 0.506], ["Zr", 0.6481, 0.7771, 0.5327], ["O", 0.5187, 0.5207, 0.852], ["O", 0.0662, 0.2578, 0.8402], ["Hf", 0.2164, 0.2555, 0.7187], ["O", 0.3579, 0.0108, 0.9945], ["O", 0.3175, 0.3642, 0.3489], ["Zr", 0.6502, 0.4654, 0.7335], ["Hf", 0.5067, 0.0638, 0.3774], ["O", 0.9101, 0.6072, 0.1068], ["Hf", 0.3989, 0.605, 0.5263], ["Zr", 0.1395, 0.6221, 0.3669], ["Zr", 0.2998, 0.0217, 0.1695], ["O", 0.4564, 0.7584, 0.604], ["O", 0.2964, 0.2066, 0.0843], ["O", 0.0349, 0.1612, 0.0381], ["O", 0.0284, 0.4385, 0.3819], ["Zr", 0.4594, 0.6848, 0.7814], ["O", 0.5504, 0.8885, 0.3915], ["O", 0.0036, 0.9707, 0.4777], ["Zr", 0.5158, 0.3039, 0.5439], ["O", 0.2271, 0.5265, 0.503], ["O", 0.7385, 0.1183, 0.5469], ["O", 0.6776, 0.518, 0.0504], ["O", 0.5364, 0.072, 0.8109], ["Hf", 0.1739, 0.8674, 0.7517], ["O", 0.3615, 0.85, 0.1623], ["O", 0.4724, 0.1075, 0.5482], ["O", 0.0901, 0.3879, 0.6395], ["O", 0.897, 0.9521, 0.0308], ["O", 0.8946, 0.2158, 0.353], ["O", 0.3719, 0.439, 0.1055], ["O", 0.3196, 0.1154, 0.7619], ["Zr", 0.177, 0.3358, 0.4603], ["O", 0.6006, 0.3358, 0.1769], ["O", 0.0055, 0.608, 0.521], ["O", 0.7722, 0.4019, 0.8642], ["O", 0.5205, 0.481, 0.5906], ["O", 0.3255, 0.9937, 0.3605], ["O", 0.1506, 0.175, 0.3531]]}, "run_times": ["r²SCAN and HSE06 on the channel's crystal in our DFT code (8 atoms): 26 s on 16 vCPUs (Intel Xeon).", "melt, quench and vibrations of the glass with PET-MAD, 6 runs (105 atoms): 776 to 2,480 s each on 4 vCPUs (AMD EPYC, Intel Xeon).", "r²SCAN relaxation of the glass in our DFT code, 6 runs (105 atoms): 126 to 591 s each on 16 vCPUs (AMD EPYC, Intel Xeon).", "levels of the glass in our DFT code, once with HSE06 and twice with dielectric-dependent PBE0, 6 runs (105 atoms): 230 to 538 s each on 16 vCPUs (AMD EPYC, Intel Xeon).", "melt and quench of the insulator on the channel with PET-MAD, 10 runs (209 atoms): 1,009 to 3,048 s each on 16 vCPUs (AMD EPYC).", "r²SCAN relaxation of the stack in our DFT code, 10 runs (209 atoms): 122 to 432 s each on 16 vCPUs (AMD EPYC, Intel Xeon)."]}